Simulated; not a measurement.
{"formula": "BaZn2(PO4)2", "space_group": "P2_1/c", "property": "point defect", "of": {"defect": "Mn on Zn's site", "site": ["Zn", "4e", 0.4271, 0.0745, 0.7102]}, "method": {"name": "HSE06 supercell at one k-point, with the atoms held where r²SCAN left them after a search in PBEsol, and corrected for its size", "program": "VASP 6.6.1, with our DFT code for the band gap and the permittivities, and pydefect 0.10.1 for the correction", "known_error": "Twelve levels of V to Ni in five semiconductors, none an oxide or halide, lay 0.2 eV too near the valence band on average and up to 0.75."}, "notes": ["VASP then ran HSE06 on five of the defect's structures and on the perfect cell, with the atoms held. Those are the states that were stable in r²SCAN or might become so, with any other spin that lay lowest in PBEsol but that neither of the two could hold, and the hybrid hasn't tested any other charge. The valence-band top is the perfect cell's highest level, moved by r²SCAN's step from its k-point to the true top, and the gap of 6.1 eV is HSE06's by our DFT code.", "Only the nearest neighbours are listed, so longer bonds may be left out.", "The remaining notes are on the crystal's structure and ground state.", "The gap in r²SCAN is typically 20 to 30% too narrow, by our tests."], "caution": "Some of these results are doubtful; see the notes after them.", "values": {"host_band_gap_eV": 6.11, "stable_charges": [2, 1, 0], "further_charges_may_be_stable": true, "transition_levels": [{"charges": "+2/+1", "above_valence_band_eV": 0.13, "below_conduction_band_eV": 5.98}, {"charges": "+1/0", "above_valence_band_eV": 1.87, "below_conduction_band_eV": 4.24}]}, "structure": {"cell": {"a": 8.594, "b": 9.773, "c": 9.141, "beta": 91.41}, "sites": [["Ba", "4e", 0.2466, 0.0843, 0.1041], ["Zn", "4e", 0.085, 0.6814, 0.0586], ["Zn", "4e", 0.4271, 0.0745, 0.7102], ["P", "4e", 0.0578, 0.0888, 0.742], ["P", "4e", 0.4528, 0.7029, 0.0734], ["O", "4e", 0.0058, 0.0513, 0.3076], ["O", "4e", 0.045, 0.6328, 0.6294], ["O", "4e", 0.0521, 0.1921, 0.6159], ["O", "4e", 0.226, 0.0799, 0.8042], ["O", "4e", 0.297, 0.6528, 0.0096], ["O", "4e", 0.4216, 0.1933, 0.5443], ["O", "4e", 0.4446, 0.6462, 0.6237], ["O", "4e", 0.4947, 0.1111, 0.2962]], "relaxed_in": "r²SCAN", "starting_structure": "a measured one from the Crystallography Open Database"}, "ground_state": {"method": "r²SCAN", "program": "our DFT code", "energy_above_hull_meV_per_atom": 0, "magnetic_order": "none"}, "notes_on_the_results": {"notes": ["Charges from +3 to −1 were calculated, in a supercell of 104 atoms whose images lie 12.4 Å apart. There, at one mean-value k-point, away from Γ, VASP relaxed 32 defect structures with PBEsol, and then, with r²SCAN, the best at each charge that the defect held. A relaxation stops, often at its first step in the second functional, once it is predicted to gain under 4 meV more in the first or 8 meV in the second, and that gain is counted. One that runs out of steps may have up to 50 meV left. The size correction (after Kumagai and Oba) uses a static permittivity of 6.7 to 7.2 by axis. Of two sites it is on the one that is lowest at a charge of +3, by 0.36 eV in PBEsol. Its other charges were started only there, and on another site its levels may differ.", "As the Fermi level rises through the gap, the defect's charge goes from +2 to +1, then 0. (+2/+1) lies 0.13 eV above the valence-band top and 5.98 eV below the conduction-band bottom. (+1/0) lies 1.87 eV above the valence-band top and 4.24 eV below the conduction-band bottom. No negative state was found to be stable in the gap.", "Counting from the valence-band top, the study from r²SCAN's energies, in the same gap, has (+2/+1) at 0.82 eV; (+1/0) at 2.29 eV.", "At a charge of +2, with three unpaired electrons and 96% of the atoms' spin on one Mn, it has 5 O at 1.79 to 2.01 Å, where Zn had 4 O at 1.91 to 1.98 Å, and lies 0.3 Å off the site, and one O atom has moved 0.9 Å towards the defect's site. At a charge of +1, with four unpaired electrons and 96% of the atoms' spin on one Mn, it has 5 O at 1.90 to 2.04 Å, where Zn had 4 O at 1.91 to 1.98 Å, and lies 0.4 Å off the site, and one O atom has moved 0.8 Å towards the defect's site. At a charge of 0, with five unpaired electrons and 97% of the atoms' spin on one Mn, it has 4 O at 2.00 to 2.08 Å, where Zn had 4 O at 1.91 to 1.98 Å.", "In HSE06 some of the charge is in a band at a charge of −1, so that state is left out.", "At a charge of +3 the run of a structure that isn't among the stable ones in r²SCAN didn't finish soundly, and is left out.", "At a charge of −1 at least one starting structure didn't settle, or rearranged the whole cell, and is left out. Where Mn has a partly filled d or f shell, its levels are less sure, since its structures and spins come from semilocal functionals, and a hybrid too can misplace such a shell. That near the valence-band top, and at so high a charge, (+2/+1) may not lie in the gap at all, given the error of the correction for the cell's size.", "In the study in r²SCAN, the last hole at a charge of +2 is bound hardly more deeply, if at all, than one that traps itself in the perfect crystal, which gains 0.96 eV with its self-interaction avoided. So it may belong or pass to the host, and that charge may not be stable. HSE06 often makes so wide a gap too narrow, by a few tenths of an eV or, in the widest, by over 2 eV, so levels may lie further from one edge or both than is given, and one just inside the true gap may be missed."]}, "run_times": {"this_property": ["Our DFT code, r²SCAN single point (52 atoms, 16 k-points): 14 s on 16 vCPUs (AMD EPYC).", "Our DFT code, HSE06 single point (52 atoms, 8 k-points): 2.9 min on 32 vCPUs (AMD EPYC).", "Our DFT code, r²SCAN single point with band energies (52 atoms, 36 k-points, bands at 4 k-points): 22 s on 16 vCPUs (AMD EPYC).", "Our DFT code, r²SCAN DFPT Γ-point phonons, permittivity and Born charges with their ground state (52 atoms, 16 k-points, further k-points of its own for the field's response): 4.6 min on 16 vCPUs (AMD EPYC).", "pydefect, finite-size charge corrections, 35 runs: 2 to 3 s each on 4 vCPUs, summing to 89 s.", "Its runs, timed or not, include those on the perfect crystal, and the semilocal search for the defect's structures."]}}